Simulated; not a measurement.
{"formula": "La3NiSn3", "space_group": "C2/m", "property": "Bader charges", "method": {"name": "r²SCAN, with Bader's analysis of the density", "program": "our DFT code", "known_error": "In our tests on over 100 crystals, our DFT code's and VASP's mean charges of an element differed by 0.01 e in the median, and by about 0.3 e at most, in perchlorates, where our DFT code's match a calculation with all the electrons."}, "notes": ["Sites are numbered by element in the order of the structure's list, and are given only where an element's atoms differ by 0.05 e or more.", "A Bader charge is not an oxidation state: in a salt it's usually smaller, and in an alloy it also counts how the atoms share the space.", "Our own script averages the atoms' charges, and gives any maximum of the density on a bond between two like atoms of a non-metal or metalloid to those atoms.", "Electrons between the atoms, as in an electride, count as an atom's unless the density has a maximum there.", "The values leave out spin–orbit coupling."], "caution": "The crystal's structure or ground state is in some doubt; see the notes after the results.", "structure": {"cell": {"a": 11.706, "b": 4.635, "c": 15.551, "beta": 110.53}, "sites": [["La", "4i", 0.0256, 0, 0.3875], ["La", "4i", 0.0999, 0, 0.9201], ["La", "4i", 0.2488, 0, 0.2389], ["Ni", "4i", 0.2542, 0, 0.6085], ["Sn", "4i", 0.3383, 0, 0.4622], ["Sn", "4i", 0.3808, 0, 0.9219], ["Sn", "4i", 0.4551, 0, 0.7556]], "relaxed_in": "r²SCAN", "starting_structure": "a calculated one from the Alexandria database"}, "values": {"mean_charges_e": {"La": 1.33, "Ni": -0.74, "Sn": -1.08}, "charges_of_unlike_sites_e": {"La1": 1.37, "La2": 1.29, "La3": 1.34, "Sn1": -0.68, "Sn2": -1.31, "Sn3": -1.27}, "mean_basin_volumes_Å3": {"La": 25.7, "Ni": 19.8, "Sn": 33.6}}, "ground_state": {"method": "r²SCAN", "program": "our DFT code", "energy_above_hull_meV_per_atom": 26, "magnetic_order": "ferromagnetic", "kind_of_order_is_decided_in_this_method": false}, "notes_on_the_results": {"notes": ["The remaining notes are on the crystal's structure and ground state.", "The magnetic order is undecided, since the lowest states are too close to rank with confidence. DFT often gives a metal weak moments that the real one lacks, so this one's may not be real."]}, "run_times": {"this_property": ["Our DFT code, r²SCAN single point with Bader charges (14 atoms, 300 k-points, spin-polarised): 3.5 min on 16 vCPUs (AMD EPYC)."]}}